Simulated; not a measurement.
{"formula": "Ge(SO3)2", "space_group": "P2_1/c", "property": "point defect", "of": {"defect": "Ga on Ge's site"}, "method": {"name": "HSE06 supercell at one k-point, with the atoms held where r²SCAN left them after a search in PBEsol, and corrected for its size", "program": "VASP 6.6.1, with our DFT code for the band gap and the permittivities, and pydefect 0.10.1 for the correction", "known_error": "Only two deep acceptors' levels were checked, which were 0.06 and 0.13 eV deeper than measured; it binds localised holes less deeply than our study in r²SCAN, by up to 2 eV in the widest gaps."}, "notes": ["Charges from +3 to −1 were calculated, in a supercell of 72 atoms whose images lie 9.8 Å apart. There, at one mean-value k-point, away from Γ, VASP relaxed 19 defect structures with PBEsol, and then, with r²SCAN, the best at each charge that the defect held. A relaxation stops, often at its first step in the second functional, once it is predicted to gain under 4 meV more in the first or 8 meV in the second, and that gain is counted. One that runs out of steps may have up to 50 meV left. The size correction (after Kumagai and Oba) uses a static permittivity of 6.0 to 8.7 by axis.", "This Ga has no valence electron left to give once the defect's charge is −1, so at +1 the further holes are on the host's atoms. Only the nearest neighbours are listed, so longer bonds may be left out.", "The remaining notes are on the crystal's structure and ground state.", "The gap in r²SCAN is typically 20 to 30% too narrow, by our tests."], "caution": "Some of these results are doubtful; see the notes after them.", "structure": {"cell": {"a": 4.907, "b": 6.643, "c": 8.67, "beta": 123.88}, "sites": [["Ge", "2a", 0, 0, 0], ["S", "4e", 0.32, 0.1866, 0.8086], ["O", "4e", 0.206, 0.0934, 0.2457], ["O", "4e", 0.2771, 0.1717, 0.9733], ["O", "4e", 0.3035, 0.7152, 0.5857]], "relaxed_in": "r²SCAN", "starting_structure": "a guess, made by putting other elements into another crystal's structure, and relaxing or resizing it with learned potentials"}, "values": {"host_band_gap_eV": 5.07, "stable_charges": [2, 1, 0, -1], "transition_levels": [{"charges": "+2/+1", "above_valence_band_eV": 0.47, "below_conduction_band_eV": 4.59}, {"charges": "+1/0", "above_valence_band_eV": 1.33, "below_conduction_band_eV": 3.74}, {"charges": "0/-1", "above_valence_band_eV": 1.35, "below_conduction_band_eV": 3.72}]}, "ground_state": {"method": "r²SCAN", "program": "our DFT code", "energy_above_hull_meV_per_atom": 32, "magnetic_order": "none"}, "notes_on_the_results": {"notes": ["VASP then ran HSE06 on four of the defect's structures and on the perfect cell, with the atoms held. Those are the states that were stable in r²SCAN or might become so, and the hybrid hasn't tested any other charge. The valence-band top is the perfect cell's highest level, moved by r²SCAN's step from its k-point to the true top, and the gap of 5.1 eV is HSE06's by our DFT code.", "As the Fermi level rises through the gap, the defect's charge goes from +2 to +1, then 0, then −1. (+2/+1) lies 0.47 eV above the valence-band top and 4.59 eV below the conduction-band bottom. (+1/0) lies 1.33 eV above the valence-band top and 3.74 eV below the conduction-band bottom. (0/−1) lies 1.35 eV above the valence-band top and 3.72 eV below the conduction-band bottom.", "Counting from the valence-band top, the study from r²SCAN's energies, in the same gap, has (+2/0) unsettled at 0.51 eV; (0/−1) at 2.16 eV. That study's energy at a charge of 0 isn't plain r²SCAN's, whose self-interaction tends to spread a carrier. The trapped hole's energy is taken from its orbital, as calculated in the same structure without that carrier.", "At a charge of −1, it has 6 O at 1.96 Å, where Ge had 6 O at 1.89 Å. At a charge of 0, with one unpaired electron and 96% of the atoms' spin on one S and three O, it has 6 O at 1.92 to 2.07 Å, where Ge had 6 O at 1.89 Å. At a charge of +1, it has 6 O at 1.90 to 2.26 Å, where Ge had 6 O at 1.89 Å, and lies 0.3 Å off the site, and one O atom has moved 1.7 Å off its site. At a charge of +2, with one unpaired electron and 97% of the atoms' spin on one S and three O, it has 6 O at 1.88 to 2.15 Å, where Ge had 6 O at 1.89 Å, and lies 0.3 Å off the site, and one O atom has moved 1.8 Å off its site.", "At a charge of +2, HSE06 leaves a force of 1.0 eV/Å, net of any in the perfect cell, on an atom, so that state might gain up to some tenths of an eV by relaxing. With self-interaction taken out, the study in r²SCAN traps a hole 2.16 eV from the valence-band top, at a charge of 0. Methods can differ by half an eV or more on such a carrier, even on one structure.", "The charge 0 is stable by only 0.01 eV, which is within this method's error, so it may not be stable at all. In the study in r²SCAN, the last hole at a charge of +2 and +1 is bound hardly more deeply, if at all, than one that traps itself in the perfect crystal, which gains 1.32 eV with its self-interaction avoided. So it may belong or pass to the host, and those charges may not be stable. HSE06 often makes so wide a gap too narrow, by a few tenths of an eV or, in the widest, by over 2 eV, so levels may lie further from one edge or both than is given, and one just inside the true gap may be missed."]}, "run_times": {"this_property": ["Our DFT code, r²SCAN single point (18 atoms, 48 k-points): 13 s on 4 vCPUs (Intel Xeon).", "Our DFT code, HSE06 single point with band energies (18 atoms, 24 k-points, bands at 1 k-point): 39 s on 16 vCPUs (AMD EPYC).", "Our DFT code, r²SCAN single point with band energies (18 atoms, 72 k-points, bands at 4 k-points): 13 s on 4 vCPUs (AMD EPYC).", "Our DFT code, r²SCAN DFPT Γ-point phonons, permittivity and Born charges with their ground state (18 atoms, 48 k-points, further k-points of its own for the field's response): 35 s on 16 vCPUs (AMD EPYC).", "pydefect, finite-size charge corrections, 30 runs: 2 to 4 s each on 4 vCPUs, summing to 89 s.", "Its runs, timed or not, include those on the perfect crystal, and the semilocal search for the defect's structures."]}}